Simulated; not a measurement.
{"formula": "V2O3(SeO4)2", "space_group": "C2/c", "property": "point defect", "of": {"defect": "Nb on V's site"}, "method": {"name": "HSE06 supercell at one k-point, with the atoms held where r²SCAN left them after a search in PBEsol, and corrected for its size", "program": "VASP 6.6.1, with our DFT code for the band gap and the permittivities, and pydefect 0.10.1 for the correction"}, "notes": ["Charges from +4 to −2 were calculated, in a supercell of 90 atoms whose images lie 9.8 Å apart. There, at one mean-value k-point, away from Γ, VASP relaxed 23 defect structures with PBEsol, and then, with r²SCAN, the best at each charge that the defect held. A relaxation stops, often at its first step in the second functional, once it is predicted to gain under 4 meV more in the first or 8 meV in the second, and that gain is counted. One that runs out of steps may have up to 50 meV left. The size correction (after Kumagai and Oba) uses a static permittivity of 7.6 to 17.9 by axis.", "VASP then ran HSE06 on five of the defect's structures and on the perfect cell, with the atoms held. Those are the states that were stable in r²SCAN or might become so, with any other spin that lay lowest in PBEsol but that neither of the two could hold, and the hybrid hasn't tested any other charge. The valence-band top is the perfect cell's highest level, moved by r²SCAN's step from its k-point to the true top, and the gap of 3.7 eV is HSE06's by our DFT code.", "An electron that might trap itself beside it wasn't sought.", "The remaining notes are on the crystal's structure and ground state.", "In our tests on thirteen oxides of pentavalent V, the gap in r²SCAN was from 13% narrower than the measured one to 30% wider, and more often wider."], "caution": "Some of these results are doubtful; see the notes after them.", "values": {"stable_charges": null, "transition_levels": null}, "structure": {"cell": {"a": 15.398, "b": 5.567, "c": 9.815, "beta": 111.54}, "sites": [["V", "8f", 0.1214, 0.0863, 0.2933], ["Se", "8f", 0.1467, 0.3647, 0.5995], ["O", "4e", 0, 0.1123, 0.25], ["O", "8f", 0.0909, 0.4059, 0.1254], ["O", "8f", 0.0956, 0.1095, 0.6181], ["O", "8f", 0.1474, 0.3634, 0.4306], ["O", "8f", 0.1514, 0.1157, 0.9113], ["O", "8f", 0.2445, 0.151, 0.2805]], "relaxed_in": "r²SCAN", "starting_structure": "a calculated one from the Materials Project"}, "ground_state": {"method": "r²SCAN", "program": "our DFT code", "energy_above_hull_meV_per_atom": 28, "magnetic_order": "none"}, "notes_on_the_results": {"notes": ["Its levels in HSE06 aren't settled, since not every run finished soundly.", "Counting from the valence-band top, the study from r²SCAN's energies, in the same gap, has (+3/0) at 1.11 eV.", "These further numbers aren't settled. By HSE06's own states, at +3, +2, +1 and 0, (+3/+2) lies 1.11 eV above the valence-band top, and (+2/0) lies 1.13 eV above the valence-band top."], "on_the_method": {"known_error": "This sort of defect wasn't checked systematically, but donors' levels deeper than 0.1 eV were 0.3 eV from measured ones on average, and anion vacancies' 0.5 eV."}}, "run_times": {"this_property": ["Our DFT code, r²SCAN single point (30 atoms, 30 k-points): 16 s on 4 vCPUs (Intel Xeon Platinum 8488C).", "Our DFT code, HSE06 single point with band energies (30 atoms, 30 k-points, bands at 2 k-points): 4.3 min on 16 vCPUs (AMD EPYC).", "Our DFT code, r²SCAN single point with band energies (30 atoms, 60 k-points, bands at 4 k-points): 10 s on 16 vCPUs (AMD EPYC).", "Our DFT code, r²SCAN DFPT Γ-point phonons, permittivity and Born charges with their ground state (30 atoms, 36 k-points, further k-points of its own for the field's response): 6 s on one H100 GPU.", "pydefect, finite-size charge corrections, 26 runs: 2 to 4 s each on 4 vCPUs, summing to 67 s.", "Its runs, timed or not, include those on the perfect crystal, and the semilocal search for the defect's structures."]}}